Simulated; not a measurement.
{"formula": "Lu3TaO7", "space_group": "P-1", "property": "band gap under pressure", "method": {"name": "r²SCAN, from cells of slightly less and more volume with the shape and atoms relaxed, at 0 K", "program": "dft", "known_error": "In our tests of r²SCAN on nine mostly stiff crystals without moments, the gap's dE/d ln V was on average 1.0 eV from the measured one and its dE/dP 7 meV per GPa, though a soft crystal's error per GPa can be many times that."}, "notes": ["The slopes leave out spin–orbit coupling, which can change them.", "The remaining notes are on the crystal's structure and ground state.", "In a wide-gap oxide of Ti, V, Nb, Ta, Mo or W, the gap in r²SCAN is typically 0 to 15% below the measured edge of absorption, by our tests.", "With spin–orbit coupling a gap in r²SCAN is usually too narrow, so it needn't be nearer the real one than the gap without."], "values": {"gap_slope_with_pressure_meV_per_GPa": -14.4, "gap_slope_with_log_volume_eV": 2.44, "least_direct_gap_slope_with_log_volume_eV": 2.32, "hydrostatic_bulk_modulus_GPa": 170}, "structure": {"cell": {"a": 6.235, "b": 6.353, "c": 7.437, "alpha": 73.27, "beta": 89.65, "gamma": 82.18}, "sites": [["Lu", "2i", 0.2647, 0.4613, 0.3851], ["Lu", "2i", 0.2681, 0.4525, 0.8939], ["Lu", "2i", 0.4549, 0.9926, 0.7492], ["Ta", "1a", 0, 0, 0], ["Ta", "1b", 0, 0, 0.5], ["O", "2i", 0.0734, 0.6635, 0.1096], ["O", "2i", 0.0797, 0.6753, 0.5471], ["O", "2i", 0.095, 0.9513, 0.7629], ["O", "2i", 0.2939, 0.0684, 0.0204], ["O", "2i", 0.2944, 0.0735, 0.4465], ["O", "2i", 0.4448, 0.3457, 0.6659], ["O", "2i", 0.463, 0.3605, 0.1593]], "relaxed_in": "r²SCAN", "starting_structure": "a guess, made by putting other elements into another crystal's structure, and relaxing or resizing it with learned potentials"}, "ground_state": {"method": "r²SCAN", "program": "dft", "energy_above_hull_meV_per_atom": 8, "band_gap_eV": 3.8, "band_gap_with_spin_orbit_eV": 3.63, "magnetic_order": "none"}, "notes_on_the_results": {"notes": ["With 2% less and more volume (steps of 0.02 in ln V), and the shape and atoms relaxed, the pressure changes by +3.54 and −3.25 GPa, which is a bulk modulus of 170 GPa. Each 1% of volume changes a by 0.25%, b by 0.38% and c by 0.31%, and the angles too.", "The r²SCAN gap changes by −48 meV when squeezed and by +50 meV when stretched, so dE/d ln V is 2.44 eV and dE/dP is −14.4 meV per GPa.", "The least direct gap changes by −46 meV when squeezed and by +47 meV when stretched, so its dE/d ln V is 2.32 eV and its dE/dP is −13.7 meV per GPa."]}, "run_times": {"this_property": ["r²SCAN relaxation in a fixed cell, 9 runs (22 atoms, 144 k-points): from 34 s (3 steps) to 61 s (5 steps) on 16 vCPUs (AMD EPYC), summing to 8.0 min.", "r²SCAN single point with band energies, 3 runs (22 atoms, 36 k-points, bands at 83 k-points): 13 to 17 s each on 16 vCPUs (AMD EPYC), summing to 46 s.", "Together these used 2.3 vCPU-hours."]}}